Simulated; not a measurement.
{"formula": "Fe2Ni5Rh", "space_group": "Pbam", "property": "plasma frequency and Fermi velocity", "method": {"name": "r²SCAN", "program": "The DFT code and BoltzTraP2 26.3.1", "known_error": "In our tests on 28 metals, its plasma frequencies missed the measured ones by 13% in the median and were mostly too high, most of all in the magnets Fe and FeSn, at 1.7 and 2.6 times the measured."}, "notes": ["BoltzTraP2 interpolated the bands from 9342 irreducible k-points. The sums over the Fermi surface are at 300 K, without spin–orbit coupling. The plasma frequency is Drude's, unscreened. All electrons are taken to have one mean free path λ, which isn't calculated. Correlations that make electrons heavier are left out.", "These are the figures of the magnetic order that is given, and can change much with that order.", "The remaining notes are on the crystal's structure and ground state.", "r²SCAN can give a metal moments that are too large, or that the real one lacks, and can choose the wrong order."], "caution": "The crystal's structure or ground state is in some doubt; see the notes after the results.", "structure": {"cell": {"a": 5.073, "b": 10.128, "c": 3.54}, "sites": [["Fe", "4g", 0.2473, 0.1279, 0], ["Ni", "2b", 0, 0, 0.5], ["Ni", "4g", 0.2405, 0.8716, 0], ["Ni", "4h", 0.0066, 0.2478, 0.5], ["Rh", "2d", 0, 0.5, 0.5]], "relaxed_in": "r²SCAN", "starting_structure": "a calculated one from the Alexandria database"}, "values": {"plasma_frequency_eV": 5.03, "rms_fermi_velocity_1e5_m_per_s": 5.07, "resistivity_times_mean_free_path_1e-16_ohm_m2": 12.5, "lowest_plasma_frequency_eV": 4.57, "highest_plasma_frequency_eV": 5.33, "resistivity_times_mean_free_path_along_best_axis_1e-16_ohm_m2": 11.0, "resistivity_times_mean_free_path_along_worst_axis_1e-16_ohm_m2": 13.8, "spin_polarisation_of_current_percent": 67}, "ground_state": {"method": "r²SCAN", "program": "dft", "energy_above_hull_meV_per_atom": 0, "magnetic_order": "ferromagnetic"}, "notes_on_the_results": {"notes": ["The plasma frequency is 5.33 eV along a, 5.15 along b and 4.57 along c, with a root mean square of 5.03.", "The resistivity times λ is 11.0 × 10⁻¹⁶ Ω m² along a, 13.1 along b and 13.8 along c, with a harmonic mean of 12.5.", "The mean plasma frequency is 4.60 eV for the majority spin and 2.03 eV for the minority spin, which add in squares. In these sums the two spins have 0.14 and 0.29 states per eV and atom, with root-mean-square velocities of 8.14 and 2.50 × 10⁵ m/s. With one relaxation time, the current's spin polarisation is 67%, in favour of the majority spin.", "The remaining notes are on the crystal's structure and ground state.", "The ground state leaves out spin–orbit coupling, which is strong on Rh, and can change or remove the moments, and with them the order and any gap."]}, "run_times": {"this_property": ["r²SCAN single point with band energies, 75 runs (16 atoms, 512 k-points, spin-polarised): from 33 s (bands at 230 k-points) to 3.1 min (bands at 240 k-points) on 16 vCPUs, summing to 94 min.", "BoltzTraP2, band interpolation and Boltzmann transport, 4 runs (16 atoms): from 23 s (22 bands, 88 irreducible k-points) to 34 s (23 bands, 1,285 irreducible k-points) on 4 vCPUs (Intel Xeon), summing to 1.8 min.", "BoltzTraP2, band interpolation and Boltzmann transport, 2 runs (16 atoms, 23 bands): 61 s (3,458 irreducible k-points) and 5.1 min (9,342 irreducible k-points) on 32 vCPUs (AMD EPYC).", "Together these used 28 vCPU-hours."]}}